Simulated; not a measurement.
{"formula": "MoFeIr6", "space_group": "P4/mmm", "property": "electric field gradients and quadrupole couplings", "method": {"name": "r²SCAN", "program": "dft", "known_error": "These runs use the DFT code's usual PAW data, as the ground state did."}, "notes": ["The gradients are for atoms at rest. Vzz is the tensor's principal value of largest size. A coupling is the size of eQVzz/h, for the isotope's tabulated quadrupole moment Q (Stone, IAEA, INDC(NDS)-0833, 2021). A site's number counts its element's sites in the structure's order.", "Spin–orbit coupling is left out, which can move the gradients at and beside Ir. In our tests it moved some heavy elements' by next to nothing, and Bi's in Bi₂Se₃ by over half.", "The remaining notes are on the crystal's structure and ground state.", "r²SCAN can give a metal moments that are too large, or that the real one lacks, and can choose the wrong order."], "caution": "Some of these results are doubtful; see the notes after them.", "values": {"sites": {"Mo": {"Vzz_1e21_V_per_m2": 0.4, "asymmetry": 0.16, "isotope": "95Mo", "quadrupole_coupling_size_MHz": 0.215, "highest_NQR_line_MHz": 0.064}, "Fe": {"Vzz_1e21_V_per_m2": 0.34, "asymmetry": 0.01}, "Ir1": {"Vzz_1e21_V_per_m2": -2.76, "asymmetry": 0.19, "Vzz_axis": "along c", "isotope": "191Ir", "quadrupole_coupling_size_MHz": 54.5, "highest_NQR_line_MHz": 27.4}, "Ir2": {"Vzz_1e21_V_per_m2": -5.15, "asymmetry": 0.13, "Vzz_axis": "along c", "isotope": "191Ir", "quadrupole_coupling_size_MHz": 102, "highest_NQR_line_MHz": 50.9}, "Ir3": {"Vzz_1e21_V_per_m2": -4.45, "asymmetry": 0.21, "Vzz_axis": "at right angles to c", "isotope": "191Ir", "quadrupole_coupling_size_MHz": 87.7, "highest_NQR_line_MHz": 44.2}}}, "structure": {"cell": {"a": 3.838, "c": 7.681}, "sites": [["Mo", "1a", 0, 0, 0], ["Fe", "1b", 0, 0, 0.5], ["Ir", "1c", 0.5, 0.5, 0], ["Ir", "1d", 0.5, 0.5, 0.5], ["Ir", "4i", 0, 0.5, 0.2479]], "relaxed_in": "r²SCAN", "starting_structure": "a calculated one from the Alexandria database"}, "ground_state": {"method": "r²SCAN", "program": "dft", "energy_above_hull_meV_per_atom": 0, "magnetic_order": "antiferromagnetic"}, "notes_on_the_results": {"notes": ["At Ir1, a coarser mesh of k-points changes the gradient by 10%.", "At Ir3, a coarser mesh of k-points changes the gradient by 7%.", "By Löwdin's projections in the DFT code, Ir1's d orbitals hold 7.86 electrons, and dxy + dx²−y² − (dxz + dyz)/2 − dz² is 0.00, with z along the axis of Vzz; Ir2's d orbitals hold 7.96 electrons, and dxy + dx²−y² − (dxz + dyz)/2 − dz² is +0.08, with z along the axis of Vzz; Ir3's d orbitals hold 7.91 electrons, and dxy + dx²−y² − (dxz + dyz)/2 − dz² is +0.04, with z along the axis of Vzz. These counts move charge from anions to cations, so they compare only between sites with like neighbours, and to about 0.03 electron. A positive imbalance makes Vzz more positive, but uneven p orbitals, which aren't counted, often outweigh it.", "The gradient at Ir1, Ir2 and Ir3 is less sure than the known error says.", "At Mo and Fe, a coarser mesh of k-points may change the gradient by up to a quarter, or by 0.04 × 10²¹ V/m² where it is small.", "The gradients are those of the magnetic state, whose order, uneven filling of the orbitals or slight distortion can give a site a gradient or an asymmetry that the structure's symmetry forbids. Where it makes a site's atoms differ, the largest is given. Vzz runs from −4.45 to −3.84 at Ir3. An NQR line leaves out the hyperfine field of that order, which would split it."]}, "run_times": {"this_property": ["r²SCAN single point with electric field gradients (16 atoms, 792 k-points, spin-polarised): 89 s on 16 vCPUs (Intel Xeon).", "r²SCAN single point with electric field gradients on a coarser k-mesh as a check (16 atoms, 400 k-points, spin-polarised): 92 s on 16 vCPUs (Intel Xeon).", "r²SCAN single point (16 atoms, 400 k-points, spin-polarised): 77 s on 16 vCPUs (AMD EPYC).", "Together these used 69 vCPU-minutes."]}}